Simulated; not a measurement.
{"formula": "InAs", "space_group": "F-43m", "property": "point defect", "of": {"defect": "interstitial Mo"}, "method": {"name": "HSE06 supercell at one k-point, with the atoms relaxed from where r²SCAN+rVV10 left them after a search in PBEsol, and corrected for its size, with r²SCAN+rVV10's changes of energy in a larger supercell of 128 atoms", "program": "VASP 6.6.1, with our DFT code for the band gap and the permittivities, our DFT code for the step to the valence-band top, and pydefect 0.10.1 for the correction", "known_error": "Twelve levels of V to Ni in five semiconductors, none an oxide or halide, lay 0.2 eV too near the valence band on average and up to 0.75; those tests had no larger supercell, no relaxation in the hybrid and no 4d or 5d guest. This method failed a later check on impurities in Ge, which was that check's only host with a gap under 1 eV. It missed 9 of 19 measured levels, and we allowed at most a fifth. With each missed one put at a band edge, it was off by 31% of the gap on average, and a guess of mid-gap by 24%. That leaves out 11 more, which it hadn't settled or hadn't been run for. Any check of this hybrid's levels against measurement, here or in the notes, used r²SCAN's step from the supercell's highest filled level to the valence-band top. None was repeated with the hybrid's own step, which is used here. That step is calculated in our DFT code, and is taken to be the same in VASP."}, "notes": ["Charges from +4 to −4 were calculated, in a supercell of 54 atoms whose images lie 12.9 Å apart. There, at one mean-value k-point, away from Γ, VASP relaxed 39 defect structures with PBEsol, and then, with r²SCAN+rVV10, the best at each charge that the defect held. A relaxation stops, often at its first step in the second functional, once it is predicted to gain under 4 meV more in the first or 8 meV in the second, and that gain is counted. One that runs out of steps may have up to 50 meV left. The size correction (after Kumagai and Oba) uses a static permittivity of 14.9, from our DFT code's perturbation theory with r²SCAN. That functional gives this crystal a direct gap of only 0.15 eV, so the permittivity is a rough one, from a coarse k-mesh that avoids the points of high symmetry.", "Each charge's spin was chosen at a k-point that splits degenerate levels, and in PBEsol unless another came close there, so a higher one may be the true one. Only its likeliest places were calculated, so a lower one may have been missed. Only the nearest neighbours are listed, so longer bonds may be left out."], "caution": "The crystal's structure or ground state is in some doubt; see the notes after the results.", "values": {"host_band_gap_eV": 0.43, "stable_charges": [3, 2, 1, 0], "further_charges_may_be_stable": true, "transition_levels": [{"charges": "+3/+2", "above_valence_band_eV": 0.06, "below_conduction_band_eV": 0.37}, {"charges": "+2/+1", "above_valence_band_eV": 0.32, "below_conduction_band_eV": 0.11}, {"charges": "+1/0", "above_valence_band_eV": null, "below_conduction_band_eV": null}]}, "structure": {"cell": {"a": 6.082}, "sites": [["In", "4a", 0, 0, 0], ["As", "4c", 0.25, 0.25, 0.25]], "relaxed_in": "r²SCAN+rVV10", "starting_structure": "a measured one from the Crystallography Open Database"}, "ground_state": {"method": "r²SCAN+rVV10", "program": "our DFT code", "energy_above_hull_meV_per_atom": 0, "magnetic_order": "none"}, "notes_on_the_results": {"notes": ["VASP then relaxed the perfect cell and nine of the defect's structures in HSE06, on the same lattice but without dispersion forces. The perfect cell's atoms hardly moved. The valence-band top is the perfect cell's highest level, moved by HSE06's own step from its k-point to the true top, and the gap of 0.4 eV is HSE06's by our DFT code. The step from the perfect cell's highest filled level to the valence-band top is 0.16 eV, by two HSE06 runs in our DFT code on r²SCAN+rVV10's structures: the perfect supercell at its one k-point, and the crystal's own cell on a k-mesh. Having only one k-point shifts that level, usually downwards through the exact exchange, and counting the step from it cancels that error.", "With r²SCAN+rVV10, VASP also relaxed the states that are stable or nearly so in a larger supercell, of 128 atoms whose images lie 17.2 Å apart, and corrected them likewise. That changed their energies by +0.08 eV at +3, +0.10 eV at +2 and 0.00 eV at +1. HSE06 wasn't run in that cell, and its energies at those charges are given the same changes.", "As the Fermi level rises through the gap, the defect's charge goes from +3 to +2, then +1, then 0. (+3/+2) lies 0.06 eV above the valence-band top and 0.37 eV below the conduction-band bottom. (+2/+1) lies 0.32 eV above the valence-band top and 0.11 eV below the conduction-band bottom. (+1/0) isn't settled: at a charge of 0, a further electron may well be held like the one before it, but this method can't show by how much. It isn't known whether the defect can turn negative.", "Counting from the valence-band top, the study from r²SCAN+rVV10's energies, in the same gap, has (+3/+2) at 0.09 eV; (+2/+1) at 0.36 eV; (+1/0) not settled.", "At a charge of +3, with three unpaired electrons and 92% of the atoms' spin on one Mo, it has 4 As at 2.53 to 2.62 Å. At a charge of +2, with four unpaired electrons and 89% of the atoms' spin on one Mo, it has 4 As at 2.59 to 2.69 Å and 3 In at 3.04 to 3.15 Å. At a charge of +1, with five unpaired electrons and 87% of the atoms' spin on one Mo, it has 4 As at 2.69 Å and 6 In at 3.12 Å.", "The defect's own relaxation in HSE06 gained 0.01 eV at +4, 0.01 eV at +3, 0.01 eV at +2, 0.00 eV at +1, 0.01 eV at 0, 0.07 eV at −1, 0.44 eV at −2, 0.02 eV at −3 and 0.04 eV at −4.", "At a charge of −2 and −4 at least one starting structure didn't settle, or rearranged the whole cell, and is left out. Where Mo has a partly filled d or f shell, its levels are less sure, since its starting structures and spins come from semilocal functionals, and a hybrid too can misplace such a shell. That near the valence-band top, and at so high a charge, (+3/+2) may not lie in the gap at all, given the error of the correction for the cell's size.", "These further numbers aren't settled. By HSE06's own states, at +4, +3, +2, +1, 0, −1, −2, −3 and −4, (+1/0) lies 1.43 eV inside the conduction band.", "The remaining notes are on the crystal's structure and ground state.", "In r²SCAN+rVV10, a gap as narrow as this crystal's is often half the real one, or less."]}, "run_times": {"this_property": ["Our DFT code, r²SCAN single point, 2 runs (2 atoms): 2 s (6×6×6 k-mesh) and 6 s (9×9×9 k-mesh) on 4 vCPUs (AMD EPYC 9R45).", "Our DFT code, r²SCAN single point with band energies, 4 runs (2 atoms, 7×7×7 k-mesh): from 3 s (bands at 2 k-points) to 5 s (bands at 4 k-points) on 4 vCPUs, summing to 16 s.", "Our DFT code, HSE06 single point with band energies, 2 runs (2 atoms, 7×7×7 k-mesh): 5 s (bands at 1 k-point) and 17 s (bands at 2 k-points) on 16 vCPUs (AMD EPYC).", "Our DFT code, r²SCAN DFPT permittivity and Born charges with their ground state (2 atoms, 5×5×5 k-mesh): 16 s on 4 vCPUs (Intel Xeon Platinum 8488C).", "Our DFT code, r²SCAN DFPT Γ-point phonons with their ground state (2 atoms, 5×5×5 k-mesh): 31 s on 4 vCPUs (Intel Xeon Platinum 8259CL).", "pydefect, finite-size charge corrections, 61 runs: 1 to 4 s each on 4 vCPUs, summing to 2.4 min.", "Our DFT code, HSE06 single point of the perfect supercell for the step to the valence-band top (54 atoms, 1 k-point): 71 s on 16 vCPUs (Intel Xeon).", "Our DFT code, HSE06 single point with band edges for the step to the valence-band top (2 atoms, 392 k-points): 26 s on 16 vCPUs (Intel Xeon).", "Its runs, timed or not, include those on the perfect crystal, and the semilocal search for the defect's structures."]}}